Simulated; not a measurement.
{"material": "AgNbO₃/SrHf₀.₇₅Ti₀.₂₅O₃ on SrHf₀.₇₅Ti₀.₂₅O₃(001)", "family": "junctions of perovskite oxides", "design": {"substrate": "SrHf0.75Ti0.25O3", "face": "001", "first": "AgNbO3", "second": "SrHf0.75Ti0.25O3"}, "junction": "AgNbO₃/SrHf₀.₇₅Ti₀.₂₅O₃ on SrHf₀.₇₅Ti₀.₂₅O₃(001)", "structure": "perovskite", "substrate": "SrHf₀.₇₅Ti₀.₂₅O₃", "face": "(001)", "method": {"program": "dft", "version": "0.2.0 for most permittivities and relaxations of superlattices", "settings": "PAW at 520 eV. Each layer is relaxed in r²SCAN as a strained bulk crystal. Its band edges are those of a dielectric-dependent hybrid, which is PBE0 with its share of exact exchange set once to the inverse of the layer's electronic permittivity in r²SCAN. r²SCAN adds the shifts from a finer k-mesh and from spin–orbit coupling. The potentials at the atoms of an r²SCAN superlattice line up the two layers, whose middles are held while the interfaces relax, and the barriers are the mean of its two interfaces'."}, "check_against_measurements": {"summary": "The barrier for holes was compared with five measured junctions (Schafranek et al., 2011; Treske et al., 2015; Baniecki et al., 2017; Kim et al., 2019; Hoffmann et al., 2026), which are too few for a verdict. Two of the five are photoemission values that their authors think 0.3 and 0.4 eV too small, and two more junctions were left out since laboratories disagree. Its mean error was 0.58 eV in a value, more than the measured values' mean size of 0.34 eV, and 0.43 eV in a change between two junctions, which beats predicting no change (0.73 eV) only through one of the five. Two barriers calculated as 1.1 eV were measured as 0.16 and 0.30 eV, and one calculated as −0.54 eV as 0.15 eV. HSE06, which hadn't been chosen beforehand, did better on the same five, with 0.37 eV in a value and 0.16 eV in a change. The barrier for electrons did worse than predicting no change, with a mean error of 1.2 eV on six junctions, whose values were derived from valence offsets and gaps, or from tunnelling fits that their authors call underestimates (Kim et al., 2017 and 2019; Cho et al., 2021). Alloys and the gaps are unchecked.", "properties": {"barrier for holes": {"bar": "missed, with too few cases, an error in a change of 0.43 eV, against a bar of 0.35 and 0.73 for predicting no change, and an error in a value of 0.58 eV, against a bar of 0.17", "least_change_taken_as_resolved": "0.75 eV"}}, "failed": {"barrier for electrons": "an error in a change of 0.83 eV, against a bar of 0.13 and 0.27 for predicting no change"}}, "warnings": "An alloy is one small ordered cell, the interfaces are undoped, and the atoms don't vibrate. Whether a layer could be grown, or would relax its strain, separate or take another structure, is untested. Each bulk layer keeps a centre of inversion, so a ferroelectric is calculated unpolarised. The superlattice's free planes can polarise. In five junctions with a titanate, barring their moves in the plane changed the r²SCAN line-up by up to 0.05 eV. Relaxed in the DFT code's r²SCAN, eleven alloys' lattice constants lay from 0.1% below to 0.8% above the interpolated ones, so an alloy's strains can be out by that much. Two B cations in equal amounts are in rock-salt order, whose gap may be far from a random alloy's. The layers share an AO plane at one interface and a BO₂ plane at the other, and the barriers are the mean of the two. Those planes leave no charge even where the cations' valences differ, so any electron gas is left out.", "definitions": "The barrier for electrons is the second layer's conduction edge less the first's, and that for holes is the first's valence edge less the second's. Of the four methods, the last is the result, and the only one that the check against measurements speaks of. The substrate only sets the lattice in the plane. Strain is positive under tension, against a lattice that in an alloy is interpolated linearly between calculated ones.", "barriers_from_the_first_layer_into_the_second_eV": {"r²SCAN": {"electrons": 1.134, "holes": 0.554}, "HSE06": {"electrons": 1.364, "holes": 0.522}, "dielectric-dependent hybrid": {"electrons": 1.557, "holes": 1.019}, "that hybrid with spin–orbit coupling": {"electrons": 1.554, "holes": 1.104}}, "calculated_alignment": "straddling (type I)", "layers": [{"material": "AgNbO₃", "is_an_ordered_model_of_an_alloy": false, "strains_along_the_cell_vectors_in_the_plane_percent": [2.9, 2.9], "principal_strains_in_the_plane_percent": [2.9, 2.9], "strain_along_the_growth_percent": -1.45, "mean_bonds_A": {"Nb–O": 2.014}, "mean_B_O_B_angles_degrees": {"in the plane": 166.1, "across the plane": 158.2}, "electronic_permittivity_r2scan": 7.1, "share_of_exact_exchange": 0.141, "orbitals_of_the_edges_r2scan": {"valence": {"O 2p": 0.626, "Ag 4d": 0.374}, "conduction": {"Nb 4d": 0.999}}, "gap_eV": {"r²SCAN": 1.497, "HSE06": 2.444, "dielectric-dependent hybrid": 2.289, "that hybrid with spin–orbit coupling": 2.204}, "structure_before_relaxing_A": {"symbols": ["O", "O", "O", "O", "O", "O", "O", "O", "O", "O", "O", "O", "Nb", "Nb", "Nb", "Nb", "Ag", "Ag", "Ag", "Ag"], "cell": [[5.716, 0.0, 0.0], [0.0, 5.716, 0.0], [0.0, 0.0, 7.722476]], "positions": [[1.2861, 1.5719, -0.193061], [4.1441, 1.2861, 0.193061], [1.5719, 4.4299, -0.193061], [4.4299, 4.1441, 0.193061], [0.285802, 0.0, 1.930619], [2.572198, 2.858, 1.930619], [1.2861, 1.5719, 4.054299], [4.1441, 1.2861, 3.668177], [1.5719, 4.4299, 4.054299], [4.4299, 4.1441, 3.668177], [-0.285802, 0.0, 5.791857], [3.143802, 2.858, 5.791857], [0.0, 0.0, 0.0], [2.858, 2.858, 0.0], [0.0, 0.0, 3.861238], [2.858, 2.858, 3.861238], [2.858, 0.0, 1.930619], [0.0, 2.858, 1.930619], [2.858, 0.0, 5.791857], [0.0, 2.858, 5.791857]]}, "structure_after_relaxing_A": {"symbols": ["O", "O", "O", "O", "O", "O", "O", "O", "O", "O", "O", "O", "Nb", "Nb", "Nb", "Nb", "Ag", "Ag", "Ag", "Ag"], "cell": [[5.716, 0.0, 0.0], [0.0, 5.716, 0.0], [0.0, 0.0, 7.74229]], "positions": [[1.426144, 1.431573, 7.495916], [4.284144, 1.426427, 0.246374], [1.431856, 4.289573, 7.495916], [4.289856, 4.284427, 0.246374], [0.372679, 0.000859, 1.935573], [2.485321, 2.858859, 1.935573], [1.426144, 1.431573, 4.117519], [4.284144, 1.426427, 3.624771], [1.431856, 4.289573, 4.117519], [4.289856, 4.284427, 3.624771], [5.343321, -0.000859, 5.806718], [3.230679, 2.857141, 5.806718], [0.0, 0.0, 0.0], [2.858, 2.858, 0.0], [0.0, 0.0, 3.871145], [2.858, 2.858, 3.871145], [2.887451, -0.000828, 1.935573], [-0.029451, 2.857172, 1.935573], [2.828549, 0.000828, 5.806718], [0.029451, 2.858828, 5.806718]]}}, {"material": "SrHf₀.₇₅Ti₀.₂₅O₃", "is_an_ordered_model_of_an_alloy": true, "strains_along_the_cell_vectors_in_the_plane_percent": [0.0, 0.0], "principal_strains_in_the_plane_percent": [0.0, 0.0], "strain_along_the_growth_percent": 0.19, "mean_bonds_A": {"Hf–O": 2.074, "Ti–O": 1.985}, "mean_B_O_B_angles_degrees": {"in the plane": 160.8, "across the plane": 161.6}, "electronic_permittivity_r2scan": 4.41, "share_of_exact_exchange": 0.227, "orbitals_of_the_edges_r2scan": {"valence": {"O 2p": 0.997}, "conduction": {"O 2p": 0.025, "Hf 5d": 0.212, "Ti 3d": 0.76}}, "gap_eV": {"r²SCAN": 3.186, "HSE06": 4.33, "dielectric-dependent hybrid": 4.865, "that hybrid with spin–orbit coupling": 4.862}, "structure_before_relaxing_A": {"symbols": ["O", "O", "O", "O", "O", "O", "O", "O", "O", "O", "O", "O", "Hf", "Hf", "Hf", "Ti", "Sr", "Sr", "Sr", "Sr"], "cell": [[5.716, 0.0, 0.0], [0.0, 5.716, 0.0], [0.0, 0.0, 8.083]], "positions": [[1.2861, 1.5719, -0.202091], [4.1441, 1.2861, 0.202091], [1.5719, 4.4299, -0.202091], [4.4299, 4.1441, 0.202091], [0.285777, 0.0, 2.02075], [2.572223, 2.858, 2.02075], [1.2861, 1.5719, 4.243591], [4.1441, 1.2861, 3.839409], [1.5719, 4.4299, 4.243591], [4.4299, 4.1441, 3.839409], [-0.285777, 0.0, 6.06225], [3.143777, 2.858, 6.06225], [0.0, 0.0, 0.0], [2.858, 2.858, 0.0], [0.0, 0.0, 4.0415], [2.858, 2.858, 4.0415], [2.858, 0.0, 2.02075], [0.0, 2.858, 2.02075], [2.858, 0.0, 6.06225], [0.0, 2.858, 6.06225]]}, "structure_after_relaxing_A": {"symbols": ["O", "O", "O", "O", "O", "O", "O", "O", "O", "O", "O", "O", "Hf", "Hf", "Hf", "Ti", "Sr", "Sr", "Sr", "Sr"], "cell": [[5.716, 0.0, 0.0], [0.0, 5.716, 0.0], [0.00387, -0.011829, 8.098737]], "positions": [[1.178507, 1.674827, 7.850581], [4.029379, 1.173994, 0.232025], [1.690491, 4.530177, 7.866712], [4.541363, 4.029345, 0.248156], [0.338347, 0.063318, 2.032557], [2.549693, 2.895969, 2.088941], [1.395124, 1.534215, 4.28207], [4.177596, 1.384816, 3.828958], [1.542274, 4.319356, 4.269779], [4.324747, 4.169957, 3.816667], [5.381523, -0.075147, 6.06618], [3.170178, 2.808202, 6.009796], [-0.0, -0.0, -0.0], [2.858, 2.858, -0.0], [0.001935, -0.005914, 4.049369], [2.859935, 2.852086, 4.049369], [2.869961, -0.10904, 2.082643], [-0.009292, 2.760959, 2.085108], [2.849909, 0.097211, 6.016094], [0.013162, 2.943212, 6.013629]]}}], "superlattice": {"thicknesses_A": {"AgNbO₃": 21.3, "SrHf₀.₇₅Ti₀.₂₅O₃": 26.3}, "atoms_held": [1, 3, 6, 8, 11, 14, 17, 20, 23, 26, 29, 31, 34, 36, 39, 42, 45, 48, 51, 53, 56, 59, 63, 66, 70, 73, 76, 79, 82, 85, 89, 92, 95, 98, 102, 105, 108, 111, 115, 118], "structure_before_relaxing_A": {"symbols": ["O", "O", "O", "O", "O", "O", "O", "O", "O", "O", "O", "O", "O", "O", "O", "O", "O", "O", "O", "O", "O", "O", "O", "O", "O", "O", "O", "O", "O", "O", "O", "O", "O", "Nb", "Nb", "Nb", "Nb", "Nb", "Nb", "Nb", "Nb", "Nb", "Nb", "Nb", "Ag", "Ag", "Ag", "Ag", "Ag", "Ag", "Ag", "Ag", "Ag", "Ag", "Ag", "O", "O", "O", "O", "O", "O", "O", "O", "O", "O", "O", "O", "O", "O", "O", "O", "O", "O", "O", "O", "O", "O", "O", "O", "O", "O", "O", "O", "O", "O", "O", "O", "O", "O", "O", "O", "O", "O", "O", "Hf", "Hf", "Hf", "Hf", "Hf", "Hf", "Hf", "Hf", "Hf", "Hf", "Ti", "Ti", "Ti", "Sr", "Sr", "Sr", "Sr", "Sr", "Sr", "Sr", "Sr", "Sr", "Sr", "Sr", "Sr", "Sr"], "cell": [[5.716, 0.0, 0.0], [0.0, 5.716, 0.0], [0.012578, -0.038444, 47.612193]], "positions": [[1.438722, 1.393129, 47.365819], [1.426144, 1.431573, 7.495916], [1.426144, 1.431573, 15.238206], [4.284144, 1.426427, 7.988664], [4.284144, 1.426427, 15.730954], [1.444434, 4.251129, 47.365819], [1.431856, 4.289573, 7.495916], [1.431856, 4.289573, 15.238206], [4.289856, 4.284427, 7.988664], [4.289856, 4.284427, 15.730954], [0.372679, 0.000859, 1.935573], [0.372679, 0.000859, 9.677863], [0.372679, 0.000859, 17.420153], [2.485321, 2.858859, 1.935573], [2.485321, 2.858859, 9.677863], [2.485321, 2.858859, 17.420153], [1.426144, 1.431573, 4.117519], [1.426144, 1.431573, 11.859809], [1.426144, 1.431573, 19.602099], [4.284144, 1.426427, 3.624771], [4.284144, 1.426427, 11.367061], [4.284144, 1.426427, 19.109351], [1.431856, 4.289573, 4.117519], [1.431856, 4.289573, 11.859809], [1.431856, 4.289573, 19.602099], [4.289856, 4.284427, 3.624771], [4.289856, 4.284427, 11.367061], [4.289856, 4.284427, 19.109351], [5.343321, -0.000859, 5.806718], [5.343321, -0.000859, 13.549008], [3.230679, 2.857141, 5.806718], [3.230679, 2.857141, 13.549008], [3.230679, 2.857141, 21.291298], [-0.0, 0.0, -0.0], [5.716, 0.0, 7.74229], [5.716, 0.0, 15.48458], [2.858, 2.858, 7.74229], [2.858, 2.858, 15.48458], [5.716, 0.0, 3.871145], [5.716, 0.0, 11.613435], [5.716, 0.0, 19.355725], [2.858, 2.858, 3.871145], [2.858, 2.858, 11.613435], [2.858, 2.858, 19.355725], [2.887451, -0.000828, 1.935573], [2.887451, -0.000828, 9.677863], [2.887451, -0.000828, 17.420153], [5.686549, 2.857172, 1.935573], [5.686549, 2.857172, 9.677863], [5.686549, 2.857172, 17.420153], [2.828549, 0.000828, 5.806718], [2.828549, 0.000828, 13.549008], [0.029451, 2.858828, 5.806718], [0.029451, 2.858828, 13.549008], [0.029451, 2.858828, 21.291298], [1.175604, 1.683699, 23.067826], [1.179474, 1.67187, 31.166563], [1.183344, 1.660041, 39.2653], [4.030346, 1.171037, 23.548007], [4.034216, 1.159208, 31.646744], [4.038086, 1.147379, 39.745481], [4.029379, 1.173994, 0.232025], [1.687588, 4.539049, 23.083957], [1.691458, 4.52722, 31.182694], [1.695328, 4.515391, 39.281431], [4.54233, 4.026388, 23.564138], [4.5462, 4.014559, 31.662875], [4.55007, 4.00273, 39.761612], [4.541363, 4.029345, 0.248156], [0.339314, 0.060361, 25.348539], [0.343184, 0.048532, 33.447276], [0.347054, 0.036703, 41.546013], [2.55066, 2.893012, 25.404923], [2.55453, 2.881183, 33.50366], [2.5584, 2.869354, 41.602397], [1.396091, 1.531258, 27.598052], [1.399961, 1.519429, 35.696789], [1.403831, 1.5076, 43.795526], [4.178563, 1.381859, 27.14494], [4.182433, 1.37003, 35.243677], [4.186303, 1.358201, 43.342414], [1.543241, 4.316399, 27.585761], [1.547111, 4.30457, 35.684498], [1.550981, 4.292741, 43.783235], [4.325714, 4.167, 27.132649], [4.329584, 4.155171, 35.231386], [4.333454, 4.143342, 43.330123], [5.37862, 5.649725, 21.283425], [5.38249, 5.637896, 29.382162], [5.38636, 5.626067, 37.480899], [5.39023, 5.614238, 45.579636], [3.171145, 2.805245, 29.325778], [3.175015, 2.793416, 37.424515], [3.178885, 2.781587, 45.523252], [5.716967, -0.002957, 23.315982], [5.720837, -0.014786, 31.414719], [5.724707, -0.026615, 39.513456], [2.858967, 2.855043, 23.315982], [2.862837, 2.843214, 31.414719], [2.866707, 2.831385, 39.513456], [2.858, 2.858, -0.0], [5.718902, -0.008871, 27.365351], [5.722772, -0.0207, 35.464088], [5.726642, -0.032529, 43.562825], [2.860902, 2.849129, 27.365351], [2.864772, 2.8373, 35.464088], [2.868642, 2.825471, 43.562825], [2.870928, 5.604003, 25.398625], [2.874798, 5.592174, 33.497362], [2.878668, 5.580345, 41.596099], [5.707675, 2.758002, 25.40109], [5.711545, 2.746173, 33.499827], [5.715415, 2.734344, 41.598564], [2.847006, 0.106083, 21.233339], [2.850876, 0.094254, 29.332076], [2.854746, 0.082425, 37.430813], [2.858616, 0.070596, 45.52955], [0.014129, 2.940255, 29.329611], [0.017999, 2.928426, 37.428348], [0.021869, 2.916597, 45.527085]]}, "structure_after_relaxing_A": {"symbols": ["O", "O", "O", "O", "O", "O", "O", "O", "O", "O", "O", "O", "O", "O", "O", "O", "O", "O", "O", "O", "O", "O", "O", "O", "O", "O", "O", "O", "O", "O", "O", "O", "O", "Nb", "Nb", "Nb", "Nb", "Nb", "Nb", "Nb", "Nb", "Nb", "Nb", "Nb", "Ag", "Ag", "Ag", "Ag", "Ag", "Ag", "Ag", "Ag", "Ag", "Ag", "Ag", "O", "O", "O", "O", "O", "O", "O", "O", "O", "O", "O", "O", "O", "O", "O", "O", "O", "O", "O", "O", "O", "O", "O", "O", "O", "O", "O", "O", "O", "O", "O", "O", "O", "O", "O", "O", "O", "O", "O", "Hf", "Hf", "Hf", "Hf", "Hf", "Hf", "Hf", "Hf", "Hf", "Hf", "Ti", "Ti", "Ti", "Sr", "Sr", "Sr", "Sr", "Sr", "Sr", "Sr", "Sr", "Sr", "Sr", "Sr", "Sr", "Sr"], "cell": [[5.716, 0.0, 0.0], [0.0, 5.716, 0.0], [0.012578, -0.038444, 47.612193]], "positions": [[1.299125, 1.386074, 47.237212], [1.426144, 1.431573, 7.495916], [1.558703, 1.284953, 15.196885], [4.284144, 1.426427, 7.988664], [4.491345, 1.610041, 15.725406], [1.526913, 4.316495, 47.220848], [1.431856, 4.289573, 7.495916], [1.299615, 4.142809, 15.23049], [4.289856, 4.284427, 7.988664], [4.088242, 4.460085, 15.73986], [0.380166, -0.050968, 1.932258], [0.372679, 0.000859, 9.677863], [0.355128, -0.070368, 17.397541], [2.467748, 2.831213, 1.983744], [2.485321, 2.858859, 9.677863], [2.504026, 2.70073, 17.390999], [1.551323, 1.25822, 4.142194], [1.426144, 1.431573, 11.859809], [1.283021, 1.498925, 19.637655], [4.426237, 1.575136, 3.612021], [4.284144, 1.426427, 11.367061], [4.139823, 1.199421, 19.178771], [1.219478, 4.099648, 4.153493], [1.431856, 4.289573, 11.859809], [1.643595, 4.417608, 19.540167], [4.090903, 4.47436, 3.612082], [4.289856, 4.284427, 11.367061], [4.402911, 4.10936, 19.033155], [5.342305, 0.016792, 5.805154], [5.343321, -0.000859, 13.549008], [3.227661, 2.886536, 5.808103], [3.230679, 2.857141, 13.549008], [3.214923, 2.820905, 21.232578], [0.017207, -0.028114, 0.011897], [5.716, 0.0, 7.74229], [5.743124, 0.249478, 15.470288], [2.858, 2.858, 7.74229], [2.836132, 3.100551, 15.478134], [5.440348, 0.024735, 3.843449], [5.716, 0.0, 11.613435], [5.710051, 0.169066, 19.333829], [2.558407, 2.815099, 3.915365], [2.858, 2.858, 11.613435], [2.900827, 3.044504, 19.324608], [2.796928, -0.046275, 1.883955], [2.887451, -0.000828, 9.677863], [2.855218, 0.131359, 17.357963], [5.618087, 2.879348, 1.934966], [5.686549, 2.857172, 9.677863], [5.748879, 2.983583, 17.385375], [2.766864, -0.057946, 5.830351], [2.828549, 0.000828, 13.549008], [-0.076841, 2.866705, 5.882224], [0.029451, 2.858828, 13.549008], [0.019982, 2.955602, 21.444938], [1.219718, 1.651773, 23.020988], [1.179474, 1.67187, 31.166563], [1.181507, 1.650722, 39.273251], [4.05947, 1.184536, 23.508206], [4.034216, 1.159208, 31.646744], [4.036743, 1.133579, 39.749157], [4.157426, 1.13466, 0.10803], [1.739876, 4.5777, 23.18587], [1.691458, 4.52722, 31.182694], [1.697638, 4.507031, 39.284484], [4.488666, 4.096715, 23.697976], [4.5462, 4.014559, 31.662875], [4.553494, 3.988089, 39.762527], [4.513575, 4.05622, 0.090257], [0.339187, 0.115538, 25.334043], [0.343184, 0.048532, 33.447276], [0.340536, 0.004132, 41.556404], [2.548936, 2.813859, 25.407333], [2.55453, 2.881183, 33.50366], [2.564653, 2.848694, 41.605074], [1.407523, 1.51738, 27.623901], [1.399961, 1.519429, 35.696789], [1.413392, 1.460331, 43.790891], [4.192827, 1.38345, 27.167864], [4.182433, 1.37003, 35.243677], [4.193804, 1.326719, 43.346683], [1.543789, 4.302614, 27.556269], [1.547111, 4.30457, 35.684498], [1.538264, 4.2453, 43.789709], [4.326122, 4.164628, 27.118428], [4.329584, 4.155171, 35.231386], [4.326735, 4.119687, 43.35557], [5.408433, 5.471322, 21.21465], [5.390757, 5.62132, 29.377673], [5.38636, 5.626067, 37.480899], [5.408501, 5.595852, 45.613393], [3.172686, 2.817035, 29.326599], [3.175015, 2.793416, 37.424515], [3.176214, 2.730172, 45.512796], [5.73024, -0.025241, 23.301818], [5.720837, -0.014786, 31.414719], [5.724477, -0.038075, 39.516683], [2.869341, 2.869034, 23.350314], [2.862837, 2.843214, 31.414719], [2.867788, 2.821017, 39.514268], [2.857919, 2.83398, -0.020886], [5.72833, -0.014895, 27.356157], [5.722772, -0.0207, 35.464088], [5.728991, -0.066912, 43.573771], [2.868113, 2.836041, 27.371564], [2.864772, 2.8373, 35.464088], [2.867159, 2.786486, 43.566833], [2.890675, 5.614857, 25.383546], [2.874798, 5.592174, 33.497362], [2.879114, 5.56199, 41.602159], [5.713403, 2.744365, 25.402319], [5.711545, 2.746173, 33.499827], [5.714973, 2.715518, 41.606484], [2.849022, 0.185737, 21.340057], [2.856288, 0.081381, 29.326273], [2.854746, 0.082425, 37.430813], [2.864169, 0.008002, 45.533312], [0.01597, 2.934989, 29.324426], [0.017999, 2.928426, 37.428348], [0.02503, 2.869548, 45.54391]]}}, "run_times": ["r²SCAN relaxation of a strained layer in the DFT code, 4 runs (20 atoms): 39 to 88 s each on 16 vCPUs (AMD EPYC, Intel Xeon).", "r²SCAN bands and permittivity of a strained layer in the DFT code, 2 runs (20 atoms): 123 to 133 s each on 16 vCPUs (AMD EPYC, Intel Xeon).", "r²SCAN, HSE06, dielectric-dependent hybrid and spin–orbit levels of a strained layer in the DFT code, 2 runs (20 atoms): 193 to 397 s each on 16 vCPUs (Intel Xeon).", "r²SCAN relaxation of the superlattice (120 atoms): 370 s on 16 vCPUs (Intel Xeon)."]}